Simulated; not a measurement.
{"formula": "Tl4SrMn3F12", "space_group": "Im-3m", "property": "surface energy and band edges", "of": {"face": "(3 1 0)", "terminations": ["F (out of 3 F), with F at 0.14 Å beneath it as cut", "2 F (out of 3 F), with Tl2Mn2F2 at 0.67 Å beneath it as cut"]}, "method": {"name": "r²SCAN+U (U = 1.7 eV on Mn) on a slab", "program": "dft", "known_error": "Magnets with a gap are untested, and on ten faces of other crystals ionisation energies were on average 0.8 eV too low in r²SCAN and 0.4 eV off in HSE06, and up to 1.7 and 1.1 too low. No slab in those tests had a U."}, "notes": ["The slab was started in the crystal's magnetic order, and no other was tried at the face.", "The moments are sizes, for each element's outermost atoms, however deep those lie. Each is within a sphere whose radius is about 0.4 of its atom's shortest bond, so a change in that bond at the face changes the value by that alone.", "The cut shares one plane's atoms unevenly between the two sides, and a face that ends in a whole plane can have very different values.", "The cut breaks 23.3 Tl–F (3.08 to 3.09 Å), 4.2 Mn–F (2.04 to 2.18 Å) and 2.5 Sr–F (2.32 Å) bonds per nm², for the two new faces together.", "The slab's two sides differ, so its energy and stress are their means, and any pair of numbers is in the order of the terminations.", "With a U, the d or f electrons at a face may have several states, and no other was sought.", "The slab is bare and stoichiometric. A learned potential (PET-OMat) chose its cut and starting positions, from which r²SCAN+U relaxed it, with its middle held. A reconstruction may have been missed.", "The remaining notes are on the crystal's structure and ground state.", "In our tests on five chlorides and bromides, the gap in r²SCAN with a U was up to 1.5 eV too narrow. We have tested no fluoride, whose gap may be several eV too narrow.", "With spin–orbit coupling a gap in r²SCAN+U is usually too narrow, so it needn't be nearer the real one than the gap without.", "r²SCAN+U can choose the wrong magnetic order, or give one to a crystal that really has none."], "caution": "Some of these results are doubtful; see the notes after them.", "structure": {"cell": {"a": 8.719}, "sites": [["Tl", "8c", 0.25, 0.25, 0.25], ["Sr", "2a", 0, 0, 0], ["Mn", "6b", 0, 0.5, 0.5], ["F", "12d", 0.25, 0, 0.5], ["F", "12e", 0.2666, 0, 0]], "relaxed_in": "r²SCAN+U (U = 1.7 eV on Mn)", "starting_structure": "a calculated one from the Alexandria database", "slab": {"atoms": 240, "thickness_A": 16.5, "surface_cell": {"a": 8.72, "b": 27.57, "gamma": 90.0}}}, "values": {"mean_surface_energy_J_per_m2": 0.41, "ionisation_energy_eV": [4.75, 4.98], "electron_affinity_eV": [2.14, 2.37], "mean_tensile_surface_stress_averaged_over_directions_N_per_m": 0.2, "outer_atoms_move_out_from_slab_middle_A": [{"F": -0.25}, {"F": -0.39}], "moment_within_spheres_of_topmost_atoms_μB": [{"Mn": 4.14}, {"Mn": 4.05}], "their_moment_within_spheres_in_the_crystal_μB": [{"Mn": 4.17}, {"Mn": 4.17}]}, "ground_state": {"method": "r²SCAN+U", "program": "dft", "energy_above_hull_meV_per_atom": 44, "magnetic_order": "antiferromagnetic"}, "notes_on_the_results": {"notes": ["The slab's own levels were read only on its energy's coarse mesh, so its states may reach further into the gap.", "A calculation of the band edges in HSE06 failed.", "The values leave out spin–orbit coupling, which takes the crystal's gap from 2.61 to 2.39 eV, and can move both band edges.", "Another cut of this face, which the learned potential puts about as low or lower, wasn't calculated to the end or failed a check.", "The remaining notes are on the crystal's structure and ground state.", "The ground state's band edges weren't searched for again with spin–orbit coupling, so its gap with that may be too wide."]}, "run_times": {"this_property": ["The learned potential PET-OMat, first guess at the structure, which DFT may not use (40 atoms): 11 s on 4 vCPUs (AMD EPYC).", "The learned potential PET-OMat, screening and relaxations of candidate slabs, 5 runs: from 9 s (at most 96 atoms) to 6.5 min (at most 200 atoms, 6 faces) on 16 vCPUs, summing to 17 min.", "r²SCAN+U single point, 7 runs (spin-polarised, cell with vacuum): from 2.1 min (80 atoms, 4 k-points) to 8.2 min (80 atoms, 9 k-points) on 16 vCPUs, summing to 33 min.", "r²SCAN+U single point, 3 runs (40 atoms, spin-polarised): from 48 s (3×3×3 k-mesh) to 2.2 min (27 k-points) on 4 vCPUs, summing to 4.3 min.", "r²SCAN+U single point, 10 runs (spin-polarised, cell with vacuum): from 5.5 min (120 atoms, 6 k-points) to 94 min (240 atoms, 3 k-points) on 32 vCPUs, summing to 4.5 h.", "r²SCAN+U relaxation in a fixed cell, 3 runs (80 atoms, 4 k-points, spin-polarised, cell with vacuum): from 17 min (6 steps) to 32 min (11 steps) on 16 vCPUs, summing to 76 min.", "r²SCAN+U relaxation in a fixed cell, 5 runs (spin-polarised, cell with vacuum): from 8.8 min (120 atoms, 4 k-points, 5 steps) to 2.6 h (240 atoms, 2 k-points, 14 steps) on 32 vCPUs, summing to 5.0 h.", "r²SCAN+U single point with band energies, 3 runs (120 atoms, spin-polarised, cell with vacuum): from 18 min to 23 min (both of those: 9 k-points, bands at 20 k-points) on 32 vCPUs (AMD EPYC), summing to 59 min.", "r²SCAN+U single point with band energies (40 atoms, 3×3×3 k-mesh, bands at 1 k-point, spin-polarised): 24 s on 16 vCPUs (AMD EPYC).", "HSE06 single point (40 atoms, 2×2×2 k-mesh, spin-polarised): 6.1 min on 16 vCPUs (AMD EPYC).", "HSE06 single point, 2 runs (80 atoms, spin-polarised, cell with vacuum): 32 min (2 k-points) and 44 min (4 k-points) on 32 vCPUs.", "HSE06 single point, unfinished (80 atoms, 4 k-points, spin-polarised, cell with vacuum): 14 h on 32 vCPUs (AMD EPYC).", "r²SCAN+U single point, out of memory, 2 runs (240 atoms, 14 k-points, spin-polarised, cell with vacuum): 23 to 48 s each on 32 vCPUs.", "r²SCAN+U single point with band energies, out of memory (240 atoms, 3 k-points, bands at 10 k-points, spin-polarised, cell with vacuum): 27 min on 32 vCPUs (Intel Xeon).", "HSE06 single point, out of memory (160 atoms, 2 k-points, spin-polarised, cell with vacuum): 36 s on 16 vCPUs (AMD EPYC).", "Together these used 884 vCPU-hours.", "These runs were for 6 cuts of its faces together."]}}